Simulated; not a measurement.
{"material": "amorphous Ta₆₈Al₃₂ oxide", "nominal_atomic_percent": {"Al": 10.06, "O": 68.55, "Ta": 21.38}, "how_its_cells_were_made": "The learned potential PET-MAD-S 1.6 cooled 6 melts of about 102 atoms (starting temperature 4000 to 4400 K) at 88 to 98 K/ps, with its pressure corrected to DFT's, to 45% of their starting temperature, and then to 300 K in a few ps. VASP, in r²SCAN+rVV10 without spin, then relaxed each glass's atoms and volume at 0 K. Springs kept the hot anions from pairing. So fast a quench leaves more disorder than a real glass has, and the composition may really crystallise or unmix.", "cell": "Number 6 of 6. One cell's values scatter about the glass's.", "atoms_in_the_cell": {"Al": 10, "O": 70, "Ta": 22}, "structure": {"method": "A learned potential's quench, last relaxed in r²SCAN+rVV10 by our DFT code.", "cubic_cell_side_angstrom": 11.072, "positions_angstrom": {"Al": [[9.42, 0.12, 10.15], [3.33, 10.84, 0.54], [7.84, 1.9, 4.69], [0.04, 3.03, 4.04], [6.26, 9.35, 5.33], [2.26, 4.71, 5.35], [0.05, 3.03, 10.41], [10.31, 5.51, 4.83], [5.55, 6.42, 1.6], [10.26, 0.74, 5.35]], "O": [[8.78, 0.59, 0.61], [9.57, 6.44, 1.25], [1.26, 7.68, 2.74], [5.61, 4.62, 5.68], [6.28, 2.6, 3.86], [10.23, 4.56, 3.23], [0.01, 0.39, 6.85], [4.0, 0.46, 10.14], [6.29, 1.18, 8.44], [3.49, 5.33, 9.42], [10.15, 7.26, 4.31], [10.32, 9.69, 10.6], [4.92, 8.31, 5.83], [0.54, 4.32, 5.2], [3.63, 1.44, 4.02], [2.95, 7.9, 7.89], [7.02, 7.19, 2.17], [4.58, 10.22, 1.62], [5.69, 6.06, 10.96], [2.34, 9.32, 0.35], [5.75, 10.59, 4.26], [10.02, 4.48, 10.33], [2.46, 1.1, 1.41], [9.95, 9.09, 2.2], [9.05, 4.33, 7.59], [0.38, 3.19, 8.56], [10.51, 6.4, 6.62], [6.23, 3.46, 10.85], [7.65, 8.52, 4.72], [0.8, 1.48, 4.75], [3.43, 4.08, 4.26], [5.88, 8.05, 8.81], [4.07, 10.52, 7.64], [2.18, 6.4, 5.62], [1.43, 10.6, 9.1], [9.28, 0.96, 8.55], [1.52, 2.94, 2.99], [7.43, 2.86, 6.16], [6.45, 4.85, 8.31], [4.11, 3.32, 1.32], [8.4, 0.53, 5.91], [8.52, 5.51, 5.24], [6.59, 9.83, 7.03], [9.59, 2.3, 4.59], [1.14, 5.57, 8.25], [1.73, 10.13, 3.55], [10.93, 1.28, 10.24], [9.13, 6.73, 9.02], [2.87, 4.03, 6.83], [8.09, 3.68, 1.62], [0.83, 8.67, 5.72], [4.06, 7.32, 1.68], [5.71, 4.91, 2.46], [1.86, 3.31, 10.53], [10.14, 10.33, 4.34], [7.44, 6.86, 7.05], [1.12, 7.23, 10.8], [4.62, 1.95, 6.54], [4.25, 3.08, 9.08], [7.89, 8.06, 10.68], [2.39, 1.8, 8.16], [10.98, 0.81, 2.39], [7.51, 9.73, 1.83], [8.04, 10.07, 9.19], [0.0, 3.31, 1.11], [2.11, 5.34, 1.44], [7.98, 0.74, 3.27], [9.04, 8.77, 7.23], [5.99, 1.39, 1.57], [0.35, 8.21, 8.44]], "Ta": [[8.76, 7.55, 5.83], [7.72, 0.27, 7.68], [7.82, 8.15, 8.71], [6.13, 3.29, 1.65], [9.69, 4.57, 1.4], [7.26, 4.66, 6.55], [0.61, 1.09, 8.4], [1.99, 0.92, 3.32], [1.3, 7.29, 7.0], [6.1, 10.83, 2.45], [8.42, 8.0, 1.35], [0.85, 9.02, 10.04], [2.3, 3.46, 1.32], [4.73, 2.94, 4.98], [4.6, 8.74, 7.58], [10.22, 5.3, 8.53], [5.31, 4.72, 9.75], [0.27, 8.91, 3.94], [9.39, 11.03, 2.25], [2.42, 3.93, 8.59], [2.26, 7.28, 1.27], [4.34, 1.2, 8.45]]}}, "density": {"method": "The volume that VASP's r²SCAN+rVV10 gave after the learned potential's quench.", "known_error": "It was 4% from the measured density (root mean square) in 45 oxide glasses and dense films.", "g_per_cm3": 6.57}, "thermal_conductivity": {"method": "Calculated by the harmonic theory of Allen and Feldman, in r²SCAN+rVV10 without spin, by our plane-wave PAW DFT code. That relaxed the cell's atoms again at its volume, to 0.003 eV/Å, and found its force constants by perturbation theory, at 500 eV and Γ. They were interpolated to 4×4×4 wavevectors, with the long-ranged forces of the Born charges. A mode's diffusivity sums its couplings to the others by the heat flux, and we gave that sum's delta function a Gaussian's standard deviation of 1.2 meV, which is four spacings of the lower half of the modes. The modes have Bose–Einstein statistics, and the structure is frozen at every temperature. Anharmonicity, the long free paths of sound waves, any electrons' heat and a film's interfaces are left out.", "known_error": "It usually reads low, and it failed its check on films. For about 55 bulk oxide glasses at room temperature, it gave a median 0.8 of the measured value, and 0.65 to 1.1 for eight in ten. About a quarter of those were measured as diffusivities, which we multiplied by our own heat capacities. For 19 oxide and nitride films the median was 0.8 too, but that range was 0.5 to 1.6, and it predicted the changes between one laboratory's films no better than assuming none. In–Zn and In–Ga–Zn oxides read 0.45 to 0.75, and no oxide of Hf or Zr could be checked. Other temperatures are nearly unchecked, and the cold values can be much lower still, as Si₃N₄'s was at 100 K.", "cautions": ["Some of these results are doubtful; see the notes after them."], "at_300_k_w_per_m_k": 0.69, "along_x_y_and_z_at_300_k_w_per_m_k": [0.721, 0.707, 0.641], "by_temperature_w_per_m_k": {"100 K": 0.351, "150 K": 0.477, "200 K": 0.569, "250 K": 0.638, "300 K": 0.69, "400 K": 0.76, "500 K": 0.802, "600 K": 0.829}, "notes_on_the_results": {"cautions": ["In this cell, some interpolated modes away from Γ are imaginary, and are left out."]}}, "dielectric_response": {"method": "Perturbation theory in r²SCAN+rVV10 by our DFT code, on a shifted 2×2×2 mesh, with the ions' part from the harmonic modes at Γ. One soft mode can dominate that part in a cell.", "known_error": "These weren't themselves checked against measurements. In 356 oxide cells both constants were a median 2% above those of a method in VASP, whose static constant erred by about 25% against measured oxides. That one was 1.6 to 1.8 times too high for five of nine films with much La or Zr, and only 0.4 to 0.6 of the four highest measured constants, those of Nb₂O₅, SrTa₂O₆, LaLuO₃ and a bismuth borate.", "electronic_dielectric_constant": 3.81, "static_dielectric_constant": 16.4, "mean_born_charges_e": {"Al": 3.15, "O": -2.27, "Ta": 5.79}}, "run_times": ["r²SCAN+rVV10 relaxation, perturbation theory with a field and Allen–Feldman sums in our DFT code (102 atoms): 592 s on 16 vCPUs (Intel Xeon)."]}